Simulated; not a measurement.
{"title": "On NiCl₂(10-14), one Ni atom takes 2 hfac in exchange for the surface's halide", "sort": "ligand exchange", "process": "A model of a step in thermal atomic layer etching. Materials and reagents are varied systematically, so this pair needn't be a known or workable etch.", "surface": "NiCl₂(10-14). The reacting atom is one of the top Ni atoms, chosen for its low coordination. It starts with 5 Cl as neighbours, of which no Cl is terminal.", "notation": "Each energy is that of its equation's right side less the left, so it's negative where energy is released. What isn't in square brackets is a gas. hfac is hexafluoroacetylacetonate.", "series": [{"series": "On chlorides, heavier halides and chlorinated surfaces, a metal atom takes 2 hfac in exchange for the surface's halide", "what_changes": "the surface", "here": "NiCl₂(10-14)"}, {"series": "On the (10-14) face of a dichloride of the CdCl₂ type, a metal atom takes 2 hfac in exchange for the surface's halide", "what_changes": "the compound", "here": "NiCl₂"}, {"series": "On NiCl₂(10-14), one Ni atom takes 2 of an anionic ligand in exchange for the surface's halide", "what_changes": "the ligand", "here": "hfac"}, {"series": "On NiCl₂(10-14), one Ni atom takes one hfac after another", "what_changes": "their number", "here": 2}, {"series": "On chlorides, heavier halides and chlorinated surfaces, a metal atom takes as many hfac as its valence", "what_changes": "the surface", "here": "NiCl₂(10-14)"}], "method": {"slab": "The slab was cut from the crystal, at r²SCAN+rVV10's lattice, as a stoichiometric and nonpolar one whose ending the learned potential PET-MAD chose. Both its sides were relaxed in r²SCAN+rVV10 before its lowest atoms were held. Its ions start in high spin, all parallel. The searches for lower electronic states keep that order, and no Hubbard U is used. For this record DFT relaxed all but the 18 held atoms of the slab's 72 (Ni₂₄Cl₄₈), in a periodic cell of 12.48 by 12.48 Å at 112° (1.44 nm²) that is 27.5 Å high.", "dft": "Plane-wave PAW DFT in our DFT code, with a cutoff of 570 eV (around which the plane waves fade out), the Γ point alone, Gaussian smearing of 0.02 eV and a dipole correction. Each gas is one molecule in a box, at the same cutoff. Structures were converged on r²SCAN+rVV10's own forces, to 0.03 eV/Å unless a doubt says otherwise, by our optimiser, in which a learned potential only chooses the next point. Each energy is then a single point with a search for lower electronic states, magnetic ones included. The values in HSE06-D3(BJ), rev-vdW-DF2, RPBE and ωB97M-V are such single points on r²SCAN+rVV10's structures, and not those methods' own minima or saddles. RPBE has no dispersion term, so can put a state that dispersion binds, as it does a large adsorbed molecule, far too high.", "search": "Each changed surface was searched with the potential PET-MAD-S 1.6, learned from r²SCAN without spin, with D3(BJ) added, in 144 to 480 relaxations from random starts, short hot dynamics, ligands placed anew and hops of anions. That potential was shown Mg in place of Ni, and Zn for the reacting atom. The lowest forms were then annealed and ranked again by a second learned potential, for further starts. Only forms in which every ligand is whole and bonded to the reacting atom, and no other metal atom has moved by over 1.6 Å, were counted. Those counts include a deeper search, from new starts and with more moves of anions, for the surface with 2 hfac on its Ni atom and 2 Cl fewer and the surface without its Ni atom and 2 Cl. The vacancy was also searched without the limit on moves, which gained 0.1 eV at most. Molecules' shapes and spins were searched with the learned potential OrbMol-v2. DFT relaxed the lowest one or few of each, and its own lowest is given. A lower form may exist.", "crystal": "The bulk crystal is NiCl₂ in the space group R-3m, relaxed in r²SCAN+rVV10, with a 7×7×7 mesh of k-points. It starts as a ferromagnet, and its largest moment in μB ends at 1.7 in HSE06-D3(BJ), 1.5 in RPBE, 1.4 in rev-vdW-DF2, 1.6 in r²SCAN+rVV10 and 1.7 in ωB97M-V."}, "known_errors": ["This sort missed our check against the temperatures at which chlorosilanes and TiCl₄ begin to etch fluoride powders, which tests only an order. Over 17 cases, the energy of an atom's whole removal from one flat face in r²SCAN+rVV10 put 28 of 38 like pairs (74%) in the measured order, where the mark was 75% and chance gives 50%. Those cases rest on seven slabs, and no other ligand or sort of surface was tested.", "A search with twice the effort and another seed led DFT to a form of one of the changed surfaces over 0.1 eV lower in 11 of 46 repeated cases (by up to 1.33 eV). Those repeats were made without any deeper search. On halides, slabs with 1.5 to 2.1 times the atoms changed 12 cases' energies by 0.076 eV on average (2.1% of their mean size), and by at most 0.22. VASP, on the same structures and where it found the same total moments, changed 26 cases' energies by 0.035 eV on average (1.3% of their mean size), and by at most 0.18. A finer k-mesh changed 24 cases' energies by 0.007 eV on average (0.2% of their mean size), and by at most 0.08.", "With two or more ligands on the atom, one search alone can miss a far lower form. ", "Molecules and crystals passed our check of the changes between like cases, against measured or tabulated enthalpies, which include the vibrations that these energies lack. r²SCAN+rVV10's mean errors, with their shares of the enthalpies' mean size, were 0.17 eV (5%) for 19 sublimations of halides, 0.10 eV (9%) for 13 gaseous dimers and adducts, 0.31 eV (33%) for 9 gas reactions that each exchange two to four F for Cl (half of it from InF₃ alone) and 0.33 eV (35%) for 4 reactions that form gaseous acetylacetonates. In the first two groups its values mostly lie above the enthalpies. On r²SCAN+rVV10's structures the four shares were 4, 8, 50 and 52% in HSE06-D3(BJ); 11, 10, 39 and 46% in rev-vdW-DF2; 43, 42, 41 and 53% in RPBE; 4, 5, 35 and 24% in ωB97M-V.", "Energies are electronic ones, extrapolated to no smearing, with no zero-point, thermal or entropy terms and no spin–orbit coupling. They hold for this slab and coverage, and the slab's size wasn't varied for this case.", "These are differences between minima. No barrier was calculated, nor any decomposition of the ligands, and each gas is the one written molecule, though some would condense or form larger ones."], "doubts": ["Some of these results are doubtful; see the notes after them."], "values": [{"quantity": "energy to take up the last ligand from its acid", "definition": "[the surface with 1 hfac on its Ni atom and 1 Cl fewer] + Hhfac → [the surface with 2 hfac on its Ni atom and 2 Cl fewer] + HCl", "eV": {"r²SCAN+rVV10": 0.05, "HSE06-D3(BJ)": 0.37, "rev-vdW-DF2": 0.34, "RPBE": 1.33, "ωB97M-V": 0.02}, "agreement": "The 4 methods with dispersion agree on the sign, and span 0.35 eV. RPBE, without dispersion, has the same sign as r²SCAN+rVV10."}, {"quantity": "energy for the atom to leave with its ligands", "definition": "[the surface with 2 hfac on its Ni atom and 2 Cl fewer] → [the surface without its Ni atom and 2 Cl] + Ni(hfac)₂", "eV": {"r²SCAN+rVV10": 2.12, "HSE06-D3(BJ)": 1.91, "rev-vdW-DF2": 0.84, "RPBE": -1.45, "ωB97M-V": 2.5}, "agreement": "The 4 methods with dispersion agree on the sign, and span 1.66 eV, or 78% of r²SCAN+rVV10's value. RPBE, without dispersion, has the opposite sign to r²SCAN+rVV10."}, {"quantity": "energy for the atom to leave as its plain halide", "definition": "[the starting surface] → [the surface without its Ni atom and 2 Cl] + NiCl₂", "eV": {"r²SCAN+rVV10": 3.42, "HSE06-D3(BJ)": 3.31, "rev-vdW-DF2": 2.75, "RPBE": 1.39, "ωB97M-V": 3.47}, "agreement": "The 4 methods with dispersion agree on the sign, and span 0.72 eV, or 21% of r²SCAN+rVV10's value. RPBE, without dispersion, has the same sign as r²SCAN+rVV10."}, {"quantity": "energy of the whole removal from this site", "definition": "[the starting surface] + 2 Hhfac → [the surface without its Ni atom and 2 Cl] + Ni(hfac)₂ + 2 HCl", "eV": {"r²SCAN+rVV10": 2.49, "HSE06-D3(BJ)": 2.82, "rev-vdW-DF2": 1.68, "RPBE": 0.92, "ωB97M-V": 2.83}, "agreement": "The 4 methods with dispersion agree on the sign, and span 1.15 eV, or 46% of r²SCAN+rVV10's value. RPBE, without dispersion, has the same sign as r²SCAN+rVV10."}, {"quantity": "energy of the whole removal from the bulk crystal", "definition": "[one Ni atom's share of the bulk crystal] + 2 Hhfac → Ni(hfac)₂ + 2 HCl", "eV": {"r²SCAN+rVV10": 1.68, "HSE06-D3(BJ)": 2.08, "rev-vdW-DF2": 0.96, "RPBE": 0.42, "ωB97M-V": 1.99}, "agreement": "The 4 methods with dispersion agree on the sign, and span 1.12 eV, or 67% of r²SCAN+rVV10's value. RPBE, without dispersion, has the same sign as r²SCAN+rVV10."}], "notes": ["With 2 hfac, a form with a ligand on a neighbouring atom may lie lower.", "For Ni(hfac)₂, a form whose total moment is 2 μB larger lies only 0.20 eV higher in r²SCAN+rVV10. The other methods didn't calculate it.", "HSE06-D3(BJ)'s values are less sure, since the program warned of the surface with 1 hfac on its Ni atom and 1 Cl fewer (dispersion reference change).", "D3's coefficients for Ni switch near these structures, by a step of about 0.05 eV for each such atom, so HSE06-D3(BJ)'s values, and any that build on them, are less sure."], "states": {"about": "All of these are r²SCAN+rVV10's, unless a key names another method. An atom's number is its place in the cell, and a bonded neighbour is any atom within about 1.3 times the sum of the covalent radii. Atoms' moments are Hirshfeld's. A slab's gap and edges are those of the whole thin slab at its k-points, surface states and underside included, so they aren't the material's own. Where a molecule has no bound empty level, its LUMO is a state of its box. The dipole is the whole cell's, and is positive where its positive end is on top. Numbers differ from state to state. Positions are those of the reacting atom, its ligands and their bonded neighbours, or of the atoms around a vacancy, with the vacuum along +z.", "each": [{"state": "the starting surface", "formula": "Ni₂₄Cl₄₈", "bonded_neighbours_Å": {"Ni23": "Cl61 2.30, Cl66 2.30, Cl48 2.32, Cl58 2.41, Cl57 2.41"}, "bonds_that_tie_it_to_the_surface_Å": {"Ni23": [2.3, 2.3, 2.32, 2.41, 2.41]}, "bader_charges_e": {"Ni23": 1.11}, "moments_muB": {"cell": 48.0, "Ni23": 1.62, "sizes on the other Ni": "1.59 to 1.62"}, "gap_eV": {"r²SCAN+rVV10": 1.77, "HSE06-D3(BJ)": 3.66}, "band_edges_from_the_vacuum_eV": {"r²SCAN+rVV10": {"highest_filled": -6.74, "lowest_empty": -4.97}, "HSE06-D3(BJ)": {"highest_filled": -7.54, "lowest_empty": -3.88}}, "dipole_e_Å": 0.0, "positions_Å": "Ni23 9.66 1.98 13.49; Cl48 9.74 2.10 11.17; Cl57 9.17 4.34 13.56; Cl58 12.03 2.41 13.56; Cl61 10.26 -0.20 13.86; Cl66 7.41 1.73 13.87"}, {"state": "the surface with 1 hfac on its Ni atom and 1 Cl fewer", "formula": "Ni₂₄C₅HO₂Cl₄₇F₆", "other_starts_relaxed_by_dft_lie_higher_by_eV": [0.0, 0.4, 0.52], "bonded_neighbours_Å": {"Ni23": "O72 1.98, O84 2.13, Cl61 2.36, Cl57 2.41, Cl58 2.41, Cl48 2.45"}, "bonds_that_tie_it_to_the_surface_Å": {"Ni23": [2.36, 2.41, 2.41, 2.45]}, "ligands'_bonds_to_metal_atoms_Å": ["hfac: O72–Ni23 1.98, O84–Ni22 2.19, O84–Ni23 2.13"], "rise_from_its_starting_place_Å": 0.36, "bader_charges_e": {"Ni23": 1.21, "O72": -1.16, "O84": -1.21, "sum over the ligands": -0.72}, "moments_muB": {"cell": 48.0, "Ni23": 1.62, "sizes on the other Ni": "1.59 to 1.64"}, "gap_eV": {"r²SCAN+rVV10": 1.49, "HSE06-D3(BJ)": 3.36}, "dipole_e_Å": 0.01}, {"state": "the surface with 2 hfac on its Ni atom and 2 Cl fewer", "formula": "Ni₂₄C₁₀H₂O₄Cl₄₆F₁₂", "other_starts_relaxed_by_dft_lie_higher_by_eV": [0.0, 0.81], "bonded_neighbours_Å": {"Ni23": "O85 2.01, O71 2.02, O83 2.11, Cl57 2.37, Cl60 2.40, Cl48 2.42"}, "bonds_that_tie_it_to_the_surface_Å": {"Ni23": [2.37, 2.4, 2.42]}, "ligands'_bonds_to_metal_atoms_Å": ["hfac: O71–Ni23 2.02, O83–Ni23 2.11, O83–Ni24 2.08", "hfac: O85–Ni23 2.01, O97–Ni22 1.95"], "rise_from_its_starting_place_Å": 0.3, "bader_charges_e": {"Ni23": 1.28, "O71": -1.17, "O83": -1.2, "O85": -1.22, "O97": -1.2, "sum over the ligands": -1.48}, "moments_muB": {"cell": 48.0, "Ni23": 1.64, "sizes on the other Ni": "1.58 to 1.64"}, "gap_eV": {"r²SCAN+rVV10": 1.72, "HSE06-D3(BJ)": 3.32}, "band_edges_from_the_vacuum_eV": {"r²SCAN+rVV10": {"highest_filled": -6.81, "lowest_empty": -5.09}, "HSE06-D3(BJ)": {"highest_filled": -7.4, "lowest_empty": -4.09}}, "dipole_e_Å": -0.06, "positions_Å": "Ni22 6.85 4.17 13.73; Ni23 9.86 2.17 13.79; Ni24 12.60 0.15 13.60; Cl48 9.77 2.08 11.37; Cl57 9.23 4.44 13.52; Cl60 12.22 2.52 13.59; O71 7.98 1.50 14.09; C72 7.81 0.69 15.03; C73 6.47 0.74 15.79; F74 6.64 1.49 16.90; F75 5.50 1.26 15.07; F76 6.10 -0.48 16.21; C77 8.76 -0.19 15.59; C78 10.06 -0.30 15.18; C79 11.02 -1.04 16.12; F80 12.26 -0.50 16.00; F81 11.09 -2.34 15.83; F82 10.66 -0.92 17.39; O83 10.58 0.21 14.12; H84 8.47 -0.72 16.48; O85 10.04 2.44 15.77; C86 10.04 3.24 16.73; C87 11.34 3.15 17.56; F88 11.28 3.79 18.74; F89 11.63 1.86 17.82; F90 12.36 3.67 16.86; C91 9.10 4.19 17.14; C92 7.88 4.47 16.52; C93 7.15 5.73 17.03; F94 7.73 6.83 16.52; F95 5.87 5.73 16.65; F96 7.19 5.83 18.36; O97 7.34 3.83 15.59; H98 9.36 4.79 18.00"}, {"state": "Hhfac", "formula": "C₅H₂O₂F₆", "bonded_neighbours_Å": {"H1": "O14 1.01"}, "bader_charges_e": {"H1": 0.65, "O14": -1.16}}, {"state": "HCl", "formula": "HCl", "bonded_neighbours_Å": {"H1": "Cl2 1.28"}, "bader_charges_e": {"H1": 0.29, "Cl2": -0.29}}, {"state": "the surface without its Ni atom and 2 Cl", "formula": "Ni₂₃Cl₄₆", "other_starts_relaxed_by_dft_lie_higher_by_eV": [0.0, 1.11], "bonded_neighbours_Å": {"Cl47": "Ni19 2.32, Ni16 2.32", "Cl57": "Ni23 2.20, Ni19 2.41", "Cl56": "Ni22 2.20, Ni16 2.41", "Ni23": "Cl57 2.20, Cl59 2.24, Cl60 2.29, Cl58 2.30", "Ni22": "Cl56 2.20, Cl63 2.24, Cl54 2.29, Cl45 2.29", "Cl59": "Ni23 2.24, Ni17 2.34", "Ni21": "Cl52 2.36, Cl53 2.37, Cl55 2.38, Cl58 2.40, Cl33 2.40, Cl60 2.44", "Ni17": "Cl61 2.29, Cl33 2.32, Cl59 2.34, Cl48 2.39, Cl60 2.41"}, "moments_muB": {"cell": 46.0, "sizes on the other Ni": "1.59 to 1.64"}, "gap_eV": {"r²SCAN+rVV10": 1.41, "HSE06-D3(BJ)": 3.27}, "dipole_e_Å": 0.2, "positions_Å": "Ni17 15.47 -1.84 13.50; Ni21 15.00 0.59 11.11; Ni22 6.77 4.25 13.47; Ni23 12.85 0.17 13.47; Cl47 9.73 2.09 11.12; Cl56 8.97 4.28 13.61; Cl57 12.05 2.21 13.61; Cl59 13.18 -2.00 13.97"}, {"state": "Ni(hfac)₂", "formula": "NiC₁₀H₂O₄F₁₂", "other_starts_relaxed_by_dft_lie_higher_by_eV": [0.2], "bonded_neighbours_Å": {"Ni1": "O28 1.82, O16 1.82, O2 1.82, O14 1.82"}, "bader_charges_e": {"Ni1": 1.16, "O2": -1.12, "O14": -1.12, "O16": -1.12, "O28": -1.12}, "homo_lumo_gap_eV": {"r²SCAN+rVV10": 2.19, "HSE06-D3(BJ)": 3.93}, "positions_Å": "Ni1 9.00 10.50 11.01; O2 9.37 11.21 9.37; C3 10.00 10.62 8.44; C4 10.13 11.49 7.18; F5 10.80 10.86 6.21; F6 8.92 11.81 6.71; F7 10.78 12.62 7.47; C8 10.55 9.35 8.47; C9 10.41 8.58 9.62; C10 11.00 7.17 9.67; F11 11.61 6.84 8.53; F12 11.89 7.08 10.66; F13 10.03 6.27 9.90; O14 9.83 8.91 10.69; H15 11.07 8.96 7.62; O16 8.63 9.79 12.64; C17 8.00 10.37 13.57; C18 7.86 9.51 14.82; F19 7.20 8.38 14.54; F20 9.07 9.18 15.30; F21 7.19 10.14 15.80; C22 7.46 11.66 13.54; C23 7.59 12.42 12.39; C24 7.00 13.83 12.34; F25 6.39 14.16 13.48; F26 6.10 13.91 11.35; F27 7.96 14.73 12.10; O28 8.17 12.09 11.32; H29 6.93 12.04 14.40"}, {"state": "NiCl₂", "formula": "NiCl₂", "bonded_neighbours_Å": {"Ni1": "Cl3 2.04, Cl2 2.04"}, "bader_charges_e": {"Ni1": 0.99, "Cl3": -0.49}, "moments_muB": {"molecule": 2.0, "Ni1": 1.55, "Cl2": 0.22, "Cl3": 0.22}}]}, "notes_on_the_results": {"doubts": ["In the surface with 2 hfac on its Ni atom and 2 Cl fewer the ligands come within 2.8 Å of their periodic images, so its energy is that of a crowded layer.", "The relaxation of Ni(hfac)₂ ran out of steps, with a largest force of 0.06 eV/Å."]}, "run_times": ["r²SCAN+rVV10 relaxation in our DFT code, with the learned potential PET-MAD choosing the steps, 15 runs (69 to 98 atoms): 149 to 1,187 s each on 16 vCPUs (AMD EPYC).", "r²SCAN+rVV10 single point in our DFT code, with a search for lower electronic states, 15 runs (69 to 98 atoms): 85 to 255 s each on 16 vCPUs (AMD EPYC).", "search for low forms with the learned potential PET-MAD and D3(BJ), 5 runs (69 to 98 atoms): 709 to 2,143 s each on 16 vCPUs (AMD EPYC, Intel Xeon).", "search for low forms with the learned potential PET-MAD and D3(BJ), 3 runs (69 to 72 atoms): 618 to 865 s each on 32 vCPUs (AMD EPYC, Intel Xeon).", "rev-vdW-DF2 single point in our DFT code, with a search for lower electronic states, 5 runs (69 to 98 atoms): 80 to 262 s each on 16 vCPUs (AMD EPYC).", "RPBE single point in our DFT code, with a search for lower electronic states, 5 runs (69 to 98 atoms): 42 to 126 s each on 16 vCPUs (AMD EPYC).", "HSE06-D3(BJ) single point in our DFT code, with a search for lower electronic states, 5 runs (69 to 98 atoms): 21 to 30 s each on one H200.", "ωB97M-V single point in our DFT code, with a search for lower electronic states, 5 runs (69 to 98 atoms): 49 to 75 s each on one H200.", "anneals by molecular dynamics, and relaxations with a learned potential, and not DFT, 4 runs (69 to 98 atoms): 103 to 121 s each on one shared H100.", "search for a molecule's low forms with the learned potential OrbMol-v2, 4 runs (2 to 29 atoms): 9 to 1,118 s each on 8 vCPUs (AMD EPYC).", "r²SCAN+rVV10 relaxation of a molecule in our DFT code, with the learned potential OrbMol-v2 choosing the steps, 6 runs (2 to 29 atoms): 13 to 1,663 s each on 16 vCPUs (AMD EPYC).", "r²SCAN+rVV10 single point of a molecule in our DFT code, with a search for lower electronic states, 3 runs (15 to 29 atoms): 29 to 101 s each on 16 vCPUs (AMD EPYC).", "rev-vdW-DF2 single point of a molecule in our DFT code, with a search for lower electronic states, 2 runs (15 to 29 atoms): 20 to 55 s each on 16 vCPUs (AMD EPYC).", "RPBE single point of a molecule in our DFT code, with a search for lower electronic states, 2 runs (15 to 29 atoms): 13 to 34 s each on 16 vCPUs (AMD EPYC).", "HSE06-D3(BJ) single point of a molecule in our DFT code, with a search for lower electronic states, 3 runs (3 to 29 atoms): 13 to 39 s each on one H200.", "ωB97M-V single point of a molecule in our DFT code, with a search for lower electronic states, 3 runs (3 to 29 atoms): 22 to 61 s each on one H200.", "r²SCAN+rVV10 single point of a molecule in our DFT code, with a search for lower electronic states, 2 runs (2 to 3 atoms): 37 to 88 s each on 8 vCPUs (AMD EPYC).", "rev-vdW-DF2 single point of a molecule in our DFT code, with a search for lower electronic states, 2 runs (2 to 3 atoms): 21 to 54 s each on 8 vCPUs (AMD EPYC).", "RPBE single point of a molecule in our DFT code, with a search for lower electronic states, 2 runs (2 to 3 atoms): 9 to 25 s each on 8 vCPUs (AMD EPYC).", "HSE06-D3(BJ) single point of a molecule in our DFT code, with a search for lower electronic states (2 atoms): 17 s on 8 vCPUs (AMD EPYC).", "ωB97M-V single point of a molecule in our DFT code, with a search for lower electronic states (2 atoms): 60 s on 8 vCPUs (AMD EPYC).", "r²SCAN+rVV10 single point of the bulk crystal in our DFT code, with a search for lower electronic states (3 atoms): 4 s on 16 vCPUs (AMD EPYC).", "rev-vdW-DF2 single point of the bulk crystal in our DFT code, with a search for lower electronic states (3 atoms): 5 s on 16 vCPUs (AMD EPYC).", "RPBE single point of the bulk crystal in our DFT code, with a search for lower electronic states (3 atoms): 4 s on 16 vCPUs (AMD EPYC).", "HSE06-D3(BJ) single point of the bulk crystal in our DFT code, with a search for lower electronic states (3 atoms): 46 s on 16 vCPUs (AMD EPYC).", "ωB97M-V single point of the bulk crystal in our DFT code, with a search for lower electronic states (3 atoms): 14 s on one H200."]}